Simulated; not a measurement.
{"formula": "Ba2Mg12Ge7", "space_group": "P-3", "property": "large polarons", "method": {"name": "r²SCAN, by Fröhlich's model and Feynman's solution of it, from the band masses, the Born charges and the vibrations at Γ", "program": "dft", "known_error": "In our tests on six simple semiconductors and halides, the electrons' coupling lay within 20% of the value that follows from measurements in five (listed by Devreese, arXiv:cond-mat/0004497) and was half of it in CuCl (whose measured phonon we took from memory), and holes, edges of d or f bands and compounds of Pb, Bi or Po weren't tested."}, "notes": ["Masses are in electron masses, at the polar phonons' energy from each band edge, and α is the Fröhlich coupling. The model leaves out short-range forces, which can trap a carrier whatever its α.", "Here k is in the reciprocal vectors of the cell that is given."], "caution": "Some of these results are doubtful; see the notes after them.", "structure": {"cell": {"a": 11.098, "c": 4.438}, "sites": [["Ba", "2d", "1/3", "2/3", 0.2423], ["Mg", "6g", 0.0503, 0.4285, 0.7479], ["Mg", "6g", 0.1099, 0.2535, 0.2403], ["Ge", "1a", 0, 0, 0], ["Ge", "6g", 0.1133, 0.7038, 0.7445]], "relaxed_in": "r²SCAN", "starting_structure": "a calculated one from the Alexandria database"}, "values": {"electron_frohlich_coupling": null, "electron_polaron_binding_meV": null, "electron_polaron_mass_m_e": null, "hole_frohlich_coupling": null, "hole_polaron_binding_meV": null, "hole_polaron_mass_m_e": null, "mean_longitudinal_polar_phonon_meV": null}, "ground_state": {"method": "r²SCAN", "program": "dft", "energy_above_hull_meV_per_atom": 15, "magnetic_order": "none"}, "notes_on_the_results": {"notes": ["A vibration at Γ is imaginary, at 42i cm⁻¹, so the crystal would distort. That vibration's kinetic energy is 75% Ge and 24% Mg.", "ε∞ is 20.40. What follows is for the undistorted crystal, and leaves out any vibration that stays imaginary with the long wave's own field. By the others, 1/ε∞ − 1/ε₀, as a mean over directions, is 0.0182. The longitudinal polar modes that screen most lie between 11 and 33 meV. Of all this, only ε∞ counts as a value.", "Electrons, at L: the conductivity mass is 0.41, and α uses ⟨√m⟩² = 0.57. Summed over the polar modes, α is 0.34, and with a mean phonon of 24 meV the length √(ħ/2mω) is 16.8 Å. The polaron is bound by 7.9 meV, and its mass is 0.45. With the band's anisotropy, the coupling is taken to add to the polaron's mass as α = 0.45 would in a round band. By direction and band, the masses run from about 0.19 to 2.9 or more, so one mass stands for them only roughly. Another valley at M, 0.12 eV further from the gap, is left out. None of these numbers for the electrons counts as a value, since the crystal would distort.", "Holes, at Γ: the conductivity mass is 0.21, and α uses ⟨√m⟩² = 0.29. Summed over the polar modes, α is 0.24, and with a mean phonon of 24 meV the length √(ħ/2mω) is 23.4 Å. The polaron is bound by 5.7 meV, and its mass is 0.23. With the band's anisotropy, the coupling is taken to add to the polaron's mass as α = 0.37 would in a round band. By direction and band, the masses run from about 0.074 to 0.72 or more, so one mass stands for them only roughly. Another valley at a point near k = (0.13, 0.41, 0.03), 0.10 eV further from the gap, is left out. None of these numbers for the holes counts as a value, since the crystal would distort.", "With so narrow a calculated gap, ε∞ and a light band's mass can be far off, and the polarons' values with them.", "The remaining notes are on the crystal's structure and ground state.", "In r²SCAN, a gap as narrow as this crystal's is often half the real one, or less."]}, "run_times": {"this_property": ["r²SCAN DFPT Γ-point phonons, permittivity and Born charges with their ground state (21 atoms, 84 k-points, 324-point k-mesh for the density and further k-points of its own for the field's response): 2.0 min on 16 vCPUs (AMD EPYC).", "r²SCAN single point with band energies, 6 runs (21 atoms, 60 k-points): from 5 s (bands at 21 k-points) to 54 s (bands at 189 k-points) on 16 vCPUs, summing to 2.0 min.", "r²SCAN single point with band energies (21 atoms, 60 k-points, bands at 1 k-point): 28 s on 4 vCPUs (Intel Xeon).", "Together these used 66 vCPU-minutes."]}}